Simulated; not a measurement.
{"formula": "Cs3BiSe3", "space_group": "P2_13", "property": "effective masses", "method": {"name": "r²SCAN+rVV10 without spin–orbit coupling or phonons, as the bare bands' conductivity masses, averaged over each edge's carriers at 300 K", "program": "The DFT code and BoltzTraP2 26.3.1"}, "notes": ["The distance to the next band is the least at one k-point, among the states within 0.1 eV of the edge.", "Spin–orbit coupling on its heavy atoms can change the masses markedly.", "Coordinates of k are in the reciprocal axes of the conventional cell.", "The remaining notes are on the crystal's structure and ground state.", "Without spin–orbit coupling, the gap in r²SCAN+rVV10 of a compound of Pb, Bi or Po can be far wider than the real one, as it is in PbTe and Bi₂Te₃.", "With spin–orbit coupling a gap in r²SCAN+rVV10 is usually too narrow, so it needn't be nearer the real one than the gap without."], "caution": "Some of these results are doubtful; see the notes after them.", "values": {"electron_mass_mₑ": 3.0, "electron_density_of_states_mass_mₑ": 8.2, "effective_density_of_conduction_states_at_300_K_per_cm3": 5.9e+20, "conduction_bottom_at": "near k = (0.22, 0.21, 0.01)", "distance_to_the_next_conduction_band_eV": 0.0, "hole_mass_mₑ": 14, "hole_density_of_states_mass_mₑ": 15, "effective_density_of_valence_states_at_300_K_per_cm3": 1.5e+21, "valence_top_at": "near k = (0.37, 0, 0)", "distance_to_the_next_valence_band_eV": 0.0}, "structure": {"cell": {"a": 10.538}, "sites": [["Cs", "4a", 0.0674, 0.0674, 0.0674], ["Cs", "4a", 0.3126, 0.3126, 0.3126], ["Cs", "4a", 0.8239, 0.8239, 0.8239], ["Bi", "4a", 0.5322, 0.5322, 0.5322], ["Se", "12b", 0.0028, 0.2077, 0.3915]], "relaxed_in": "r²SCAN+rVV10", "starting_structure": "a calculated one from the Materials Project"}, "ground_state": {"method": "r²SCAN+rVV10", "program": "dft", "energy_above_hull_meV_per_atom": 0, "magnetic_order": "none"}, "notes_on_the_results": {"notes": ["The conduction band comes within 0.02 eV of its bottom at a point near k = (0.37, 0, 0) too.", "The remaining notes are on the crystal's structure and ground state.", "The ground state's band edges weren't searched for again with spin–orbit coupling, so its gap with that may be too wide."], "on_the_method": {"known_error": "We have no test on bands as narrow as its electrons' and holes', whose masses depend strongly on the functional, and whose real carriers often hop as small polarons."}}, "run_times": {"this_property": ["r²SCAN+rVV10 single point with band energies, 7 runs (28 atoms, 3×3×3 k-mesh): from 13 s (bands at 2 k-points) to 5.6 min (bands at 320 k-points) on 16 vCPUs (AMD EPYC), summing to 14 min.", "BoltzTraP2, band interpolation and Boltzmann transport (28 atoms, 20 bands, 170 irreducible k-points): 6 s on 4 vCPUs (AMD EPYC).", "Together these used 3.8 vCPU-hours."]}}